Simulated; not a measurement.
{"formula": "Al11O15N", "space_group": "P1", "property": "point defect", "of": {"defect": "N on Al's site", "site": ["Al", "1a", 0.5196, 0.236, 0.8568]}, "method": {"name": "HSE06 supercell at one k-point, with the atoms held where r²SCAN left them after a search in PBEsol, and corrected for its size", "program": "VASP 6.6.1, with our DFT code for the band gap and the permittivities, and pydefect 0.10.1 for the correction"}, "notes": ["But for a few atoms, the crystal's cell is nearly 2 copies of a smaller one. The smaller cell's bands and phonon branches are folded into this one's zone, so a gap may be direct, or a state or mode lie at Γ, only by that folding.", "Each charge's spin was chosen at a k-point that splits degenerate levels, and in PBEsol unless another came close there, so a higher one may be the true one. Only the nearest neighbours are listed, so longer bonds may be left out.", "The remaining notes are on the crystal's structure and ground state.", "The gap in r²SCAN is typically 20 to 30% too narrow, by our tests."], "caution": "Some of these results are doubtful; see the notes after them.", "values": {"host_band_gap_eV": 5.96, "stable_charges": [2, 1, 0, -1, -2, -3, -4], "further_charges_may_be_stable": true, "transition_levels": [{"charges": "+2/+1", "above_valence_band_eV": 0.29, "below_conduction_band_eV": 5.66}, {"charges": "+1/0", "above_valence_band_eV": 1.06, "below_conduction_band_eV": 4.89}, {"charges": "0/-1", "above_valence_band_eV": 3.06, "below_conduction_band_eV": 2.89}, {"charges": "-1/-2", "above_valence_band_eV": 3.34, "below_conduction_band_eV": 2.62}, {"charges": "-2/-3", "above_valence_band_eV": 4.36, "below_conduction_band_eV": 1.59}, {"charges": "-3/-4", "above_valence_band_eV": 5.45, "below_conduction_band_eV": 0.5}]}, "structure": {"cell": {"a": 5.58, "b": 5.642, "c": 7.872, "alpha": 89.85, "beta": 88.84, "gamma": 89.77}, "sites": [["Al", "1a", 0, 0, 0], ["Al", "1a", 0.0009, 0.4875, 0.0002], ["Al", "1a", 0.0145, 0.2455, 0.6168], ["Al", "1a", 0.0311, 0.7396, 0.3555], ["Al", "1a", 0.2668, 0.2421, 0.2382], ["Al", "1a", 0.2721, 0.7498, 0.7372], ["Al", "1a", 0.5007, 0.745, 0.1191], ["Al", "1a", 0.5196, 0.236, 0.8568], ["Al", "1a", 0.5343, 0.002, 0.4844], ["Al", "1a", 0.5328, 0.4884, 0.4743], ["Al", "1a", 0.7596, 0.7499, 0.738], ["O", "1a", 0.0163, 0.9745, 0.7453], ["O", "1a", 0.0171, 0.5157, 0.7461], ["O", "1a", 0.035, 0.4869, 0.2278], ["O", "1a", 0.0365, 0.9951, 0.2283], ["O", "1a", 0.242, 0.7405, 0.978], ["O", "1a", 0.2484, 0.2436, 0.9927], ["O", "1a", 0.2812, 0.2465, 0.4818], ["O", "1a", 0.283, 0.7342, 0.4968], ["O", "1a", 0.497, 0.4889, 0.245], ["O", "1a", 0.4975, 0.9958, 0.2508], ["O", "1a", 0.5161, 0.5079, 0.7297], ["O", "1a", 0.7531, 0.2488, 0.4987], ["O", "1a", 0.7619, 0.7383, 0.4896], ["O", "1a", 0.7754, 0.7425, 0.9853], ["O", "1a", 0.7877, 0.2458, 0.972], ["N", "1a", 0.5149, 0.9737, 0.727]], "relaxed_in": "r²SCAN", "starting_structure": "a calculated one from the Materials Project"}, "ground_state": {"method": "r²SCAN", "program": "our DFT code", "energy_above_hull_meV_per_atom": 53, "magnetic_order": "none"}, "notes_on_the_results": {"notes": ["Charges from +2 to −4 were calculated, in a supercell of 108 atoms whose images lie 11.1 Å apart. There, at one mean-value k-point, away from Γ, VASP relaxed 32 defect structures with PBEsol, and then, with r²SCAN, the best at each charge that the defect held. A relaxation stops, often at its first step in the second functional, once it is predicted to gain under 4 meV more in the first or 8 meV in the second, and that gain is counted. One that runs out of steps may have up to 50 meV left. The size correction (after Kumagai and Oba) uses a static permittivity of 8.5 to 9.1 by axis. Of three sites it is on the one that is lowest at a charge of +2, by 1.38 and 1.80 eV in PBEsol. Its other charges were started only there, and on another site its levels may differ. Of the eleven sites that Al has, only three were calculated.", "VASP then ran HSE06 on seven of the defect's structures and on the perfect cell, with the atoms held. Those are the states that were stable in r²SCAN or might become so, and the hybrid hasn't tested any other charge. The valence-band top is the perfect cell's highest level, moved by r²SCAN's step from its k-point to the true top, and the gap of 6.0 eV is HSE06's by our DFT code.", "As the Fermi level rises through the gap, the defect's charge seems to go from +2 to +1, then 0, then −1, then −2, then −3, then −4. (+2/+1) lies 0.29 eV above the valence-band top and 5.66 eV below the conduction-band bottom. (+1/0) lies 1.06 eV above the valence-band top and 4.89 eV below the conduction-band bottom. (0/−1) lies 3.06 eV above the valence-band top and 2.89 eV below the conduction-band bottom. (−1/−2) lies 3.34 eV above the valence-band top and 2.62 eV below the conduction-band bottom. (−2/−3) lies 4.36 eV above the valence-band top and 1.59 eV below the conduction-band bottom. (−3/−4) lies 5.45 eV above the valence-band top and 0.50 eV below the conduction-band bottom.", "Counting from the valence-band top, the study from r²SCAN's energies, in the same gap, has (+2/+1) at 0.58 eV; (+1/0) at 1.09 eV; (0/−1) at 3.32 eV; (−1/−2) at 3.43 eV; (−2/−3) at 4.49 eV; (−3/−4) at 5.52 eV.", "At a charge of +2, it has 1 N at 1.19 Å and 1 O at 1.27 Å, where Al had 3 O at 1.77 to 1.84 Å and 1 N at 1.80 Å (of which 2 O are now 2.13 to 2.28 Å away), and lies 0.4 Å off the site. At a charge of +1, with one unpaired electron and 40% of the atoms' spin on one N, it has 1 N at 1.22 Å and 1 O at 1.34 Å, where Al had 3 O at 1.77 to 1.84 Å and 1 N at 1.80 Å (of which 2 O are now 2.30 Å away), and lies 0.4 Å off the site. At a charge of 0, it has 1 N at 1.17 Å and 1 O at 1.96 Å, where Al had 3 O at 1.77 to 1.84 Å and 1 N at 1.80 Å (of which 2 O are now 2.23 to 2.28 Å away), and lies 0.4 Å off the site. At a charge of −1, with one unpaired electron and 60% of the atoms' spin on one N, it has 1 N at 1.20 Å, where Al had 3 O at 1.77 to 1.84 Å and 1 N at 1.80 Å (of which 3 O are now 2.21 to 2.61 Å away), and lies 0.9 Å off the site, and one Al atom has moved 1.4 Å towards the defect's site. At a charge of −2, with two unpaired electrons and 65% of the atoms' spin on one N, it has 1 N at 1.28 Å, where Al had 3 O at 1.77 to 1.84 Å and 1 N at 1.80 Å (of which 3 O are now 2.36 to 2.43 Å away), and lies 0.8 Å off the site, and one Al atom has moved 1.6 Å towards the defect's site.", "At a charge of 0, HSE06 leaves a force of 2.4 eV/Å, net of any in the perfect cell, on an atom, so that state might gain up to some tenths of an eV by relaxing.", "That near the valence-band top, and at so high a charge, (+2/+1) may not lie in the gap at all, given the error of the correction for the cell's size.", "The study in r²SCAN has these doubts, which the hybrid hasn't tested. A separate search, for the crystal's doping limits, found this defect lower, with a formation energy at the valence-band top of 23.41 eV at a charge of −4, though perhaps on another site. So a stable charge or a level may be missing or wrong here.", "In the study in r²SCAN, the last hole at a charge of +2 and +1 is bound hardly more deeply, if at all, than one that traps itself in the perfect crystal, which gains 1.19 eV with its self-interaction avoided. So it may belong or pass to the host, and those charges may not be stable. HSE06 often makes so wide a gap too narrow, by a few tenths of an eV or, in the widest, by over 2 eV, so levels may lie further from one edge or both than is given, and one just inside the true gap may be missed."], "on_the_method": {"known_error": "This sort of defect wasn't checked systematically, but donors' levels deeper than 0.1 eV were 0.3 eV from measured ones on average, and anion vacancies' 0.5 eV."}}, "run_times": {"this_property": ["Our DFT code, r²SCAN single point (27 atoms, 36 k-points): 31 s on 4 vCPUs (Intel Xeon Platinum 8375C).", "Our DFT code, HSE06 single point with band energies (27 atoms, 24 k-points, bands at 1 k-point): 1.7 min on 16 vCPUs (AMD EPYC).", "Our DFT code, r²SCAN single point with band energies (27 atoms, 72 k-points, bands at 4 k-points): 13 s on 16 vCPUs (AMD EPYC).", "Our DFT code, r²SCAN DFPT Γ-point phonons, permittivity and Born charges with their ground state (27 atoms, 36 k-points, further k-points of its own for the field's response): 62 s on 16 vCPUs (AMD EPYC).", "pydefect, finite-size charge corrections, 39 runs: 2 to 3 s each on 4 vCPUs, summing to 85 s.", "Its runs, timed or not, include those on the perfect crystal, and the semilocal search for the defect's structures."]}}